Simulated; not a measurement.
{"formula": "BaMg2Sn2", "space_group": "P4/nmm", "property": "plasma frequency and Fermi velocity", "method": {"name": "r²SCAN", "program": "The DFT code and BoltzTraP2 26.3.1", "known_error": "In our tests on 28 metals, its plasma frequencies missed the measured ones by 13% in the median and were mostly too high, most of all in the magnets Fe and FeSn, at 1.7 and 2.6 times the measured."}, "notes": ["BoltzTraP2 interpolated the bands from 8316 irreducible k-points. The sums over the Fermi surface are at 300 K, without spin–orbit coupling. The plasma frequency is Drude's, unscreened. All electrons are taken to have one mean free path λ, which isn't calculated. Correlations that make electrons heavier are left out.", "The remaining notes are on the crystal's structure and ground state.", "A crystal with this formula and space group has been made, but this one began from another, predicted structure, and needn't have the same arrangement of atoms."], "structure": {"origin_choice": 2, "cell": {"a": 4.902, "c": 12.172}, "sites": [["Ba", "2c", 0.25, 0.25, 0.252], ["Mg", "2a", 0.75, 0.25, 0], ["Mg", "2c", 0.25, 0.25, 0.6344], ["Sn", "2b", 0.75, 0.25, 0.5], ["Sn", "2c", 0.25, 0.25, 0.8652]], "relaxed_in": "r²SCAN", "starting_structure": "a calculated one from the Alexandria database"}, "values": {"plasma_frequency_eV": 4.28, "rms_fermi_velocity_1e5_m_per_s": 10.2, "resistivity_times_mean_free_path_1e-16_ohm_m2": 31.3, "lowest_plasma_frequency_eV": 0.52, "highest_plasma_frequency_eV": 5.23, "resistivity_times_mean_free_path_along_best_axis_1e-16_ohm_m2": 21.1, "resistivity_times_mean_free_path_along_worst_axis_1e-16_ohm_m2": null}, "ground_state": {"method": "r²SCAN", "program": "dft", "energy_above_hull_meV_per_atom": 10, "magnetic_order": "none"}, "notes_on_the_results": {"notes": ["The plasma frequency is 5.23 eV in the ab plane and 0.52 along c, with a root mean square of 4.28. On their own k-mesh, these sums have 0.20 states per eV and atom at the Fermi level.", "The resistivity times λ is 21.1 × 10⁻¹⁶ Ω m² in the ab plane and 1000 along c, with a harmonic mean of 31.3. A product of over 999 isn't given as a value, since it is only rough, and the k-mesh's noise can make it far too low.", "The remaining notes are on the crystal's structure and ground state.", "The crystal lies 10 meV per atom above another structure of this formula, one from the Materials Project in space group P4/nmm too but with its atoms arranged differently."]}, "run_times": {"this_property": ["r²SCAN single point with band energies (10 atoms, 144 k-points, bands at 40 k-points): 28 s on 4 vCPUs (Intel Xeon).", "r²SCAN single point with band energies, 15 runs (10 atoms, 144 k-points): from 7 s (bands at 84 k-points) to 67 s (bands at 2,772 k-points) on 16 vCPUs, summing to 8.5 min.", "BoltzTraP2, band interpolation and Boltzmann transport, 6 runs (10 atoms, 6 bands): from 6 s (40 irreducible k-points) to 73 s (3,040 irreducible k-points) on 4 vCPUs (Intel Xeon), summing to 2.0 min.", "BoltzTraP2, band interpolation and Boltzmann transport (10 atoms, 6 bands, 8,316 irreducible k-points): 5.6 min on 32 vCPUs (Intel Xeon).", "Together these used 5.4 vCPU-hours."]}}